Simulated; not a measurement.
{"formula": "YMg14Ni", "space_group": "Amm2", "property": "plasma frequency and Fermi velocity", "method": {"name": "r²SCAN", "program": "The DFT code and BoltzTraP2 26.3.1", "known_error": "In our tests on 28 metals, its plasma frequencies missed the measured ones by 13% in the median and were mostly too high, most of all in the magnets Fe and FeSn, at 1.7 and 2.6 times the measured."}, "notes": ["BoltzTraP2 interpolated the bands from 1918 irreducible k-points. The sums over the Fermi surface are at 300 K, without spin–orbit coupling. The plasma frequency is Drude's, unscreened. All electrons are taken to have one mean free path λ, which isn't calculated. Correlations that make electrons heavier are left out."], "caution": "The crystal's structure or ground state is in some doubt; see the notes after the results.", "structure": {"cell": {"a": 10.137, "b": 6.111, "c": 11.481}, "sites": [["Y", "2a", 0, 0, 0], ["Mg", "2b", 0.5, 0, 0.0211], ["Mg", "2b", 0.5, 0, 0.5152], ["Mg", "4c", 0.2046, 0, 0.3804], ["Mg", "4c", 0.2624, 0, 0.8552], ["Mg", "4d", 0, 0.2356, 0.7457], ["Mg", "4e", 0.5, 0.2448, 0.2681], ["Mg", "8f", 0.2477, 0.2473, 0.61], ["Ni", "2a", 0, 0, 0.5434]], "relaxed_in": "r²SCAN", "starting_structure": "a calculated one from the Alexandria database"}, "values": {"plasma_frequency_eV": 4.1, "rms_fermi_velocity_1e5_m_per_s": 5.86, "resistivity_times_mean_free_path_1e-16_ohm_m2": 18.6, "lowest_plasma_frequency_eV": 3.14, "highest_plasma_frequency_eV": 4.62, "resistivity_times_mean_free_path_along_best_axis_1e-16_ohm_m2": 15.1, "resistivity_times_mean_free_path_along_worst_axis_1e-16_ohm_m2": 28.1}, "ground_state": {"method": "r²SCAN", "program": "dft", "energy_above_hull_meV_per_atom": 74, "magnetic_order": "none"}, "notes_on_the_results": {"notes": ["The plasma frequency is 4.62 eV along c, 4.37 along b and 3.14 along a, with a root mean square of 4.10. On their own k-mesh, these sums have 0.42 states per eV and atom at the Fermi level.", "The resistivity times λ is 15.1 × 10⁻¹⁶ Ω m² along c, 16.8 along b and 28.1 along a, with a harmonic mean of 18.6.", "The remaining notes are on the crystal's structure and ground state.", "Learned potentials relaxed some other structures of this formula and put them higher, and DFT didn't calculate them, so one may still be lower."]}, "run_times": {"this_property": ["r²SCAN single point with band energies, 10 runs (16 atoms, 120 k-points): from 18 s (bands at 52 k-points) to 92 s (bands at 320 k-points) on 16 vCPUs, summing to 9.6 min.", "BoltzTraP2, band interpolation and Boltzmann transport, 5 runs (16 atoms, 10 bands): from 5 s (52 irreducible k-points) to 23 s (1,918 irreducible k-points) on 4 vCPUs (AMD EPYC), summing to 47 s.", "Together these used 2.6 vCPU-hours."]}}